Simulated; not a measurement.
{"formula": "Nb2Ru3Ge2", "space_group": "R3m", "property": "Seebeck coefficient against doping and temperature", "of": {"carriers": "electrons"}, "method": {"name": "Boltzmann equation at a constant relaxation time, on HSE06's bands with spin–orbit coupling, as our own script fitted them to its levels and r²SCAN's", "program": "The DFT code and BoltzTraP2 26.3.1", "known_error": "In our tests on 16 doped crystals with gaps under 1 eV in r²SCAN, it missed 66 measured coefficients by 20 μV/K in the median, and nine in ten by under 70."}, "notes": ["BoltzTraP2 interpolated the bands from 230 k-points that symmetry leaves distinct, and misses further points near the edges by about 2 meV.", "In an intermetallic compound of a transition metal, HSE06 can make the gap far too wide.", "Each mass is that of one parabolic band with as many electrons and the same conductivity or Seebeck coefficient. Those are of the electrons alone, and count the undoped crystal's own among them.", "The values without an axis are for grains of all orientations side by side.", "While one sign of carrier conducts, the coefficient depends on how the relaxation time changes with energy, and not on its length. The second set of values has scattering in proportion to the density of states, which in doped crystals missed measurements by more, nearly always falling short, and sometimes had the wrong sign.", "The highest power factor is sought among the dopings of 10¹⁷ to 10²¹ per cm³ that give the coefficient the carriers' own sign, and leave the Fermi level within 0.5 eV of the gap.", "Doping only moves the Fermi level in the static crystal's bands, which is crude at 10²¹ per cm³. Phonon drag and polarons are left out, and whether the crystal can be so doped or so heated isn't calculated.", "The remaining notes are on the crystal's structure and ground state.", "In an intermetallic compound, boride, carbide or silicide of a transition metal, the gap in r²SCAN can be too wide as well as too narrow."], "caution": "Some of these results are doubtful; see the notes after them.", "values": {"net_doping_per_cm3": [1e+18, 1e+19, 1e+20, 1e+21], "seebeck_coefficient_microvolt_per_K": {"300 K": [-446, -252, -88, -23], "600 K": [-528, -338, -156, -44], "900 K": [-262, -375, -204, -66]}, "seebeck_coefficient_with_scattering_by_density_of_states_microvolt_per_K": {"300 K": [-397, -207, -51, -2], "600 K": [-478, -284, -104, -4], "900 K": [-380, -326, -145, -10]}, "seebeck_coefficient_by_axis_microvolt_per_K": {"a": {"300 K": [-446, -252, -88, -22], "600 K": [-526, -338, -157, -43], "900 K": [-183, -370, -206, -65]}, "c": {"300 K": [-447, -253, -87, -24], "600 K": [-531, -337, -154, -46], "900 K": [-417, -383, -202, -66]}}, "conductivity_over_relaxation_time_1e18_per_ohm_m_s": {"300 K": [0.089, 0.89, 8.3, 54], "600 K": [0.083, 0.82, 7.7, 52], "900 K": [0.21, 0.77, 7.0, 48]}, "conductivity_over_relaxation_time_by_axis_1e18_per_ohm_m_s": {"a": {"300 K": [0.08, 0.8, 7.4, 50], "600 K": [0.075, 0.74, 6.9, 48], "900 K": [0.21, 0.7, 6.3, 44]}, "c": {"300 K": [0.11, 1.1, 10, 63], "600 K": [0.1, 0.98, 9.2, 61], "900 K": [0.22, 0.91, 8.3, 56]}}, "undoped_seebeck_coefficient_microvolt_per_K": {"600 K": -224, "900 K": -152}, "undoped_seebeck_coefficient_with_scattering_by_density_of_states_microvolt_per_K": {"600 K": -493, "900 K": -350}, "undoped_seebeck_coefficient_by_axis_microvolt_per_K": {"a": {"600 K": -77, "900 K": -52}, "c": {"600 K": -561, "900 K": -374}}, "undoped_conductivity_over_relaxation_time_1e18_per_ohm_m_s": {"600 K": 0.011, "900 K": 0.19}, "undoped_conductivity_over_relaxation_time_by_axis_1e18_per_ohm_m_s": {"a": {"600 K": 0.011, "900 K": 0.19}, "c": {"600 K": 0.0099, "900 K": 0.17}}, "undoped_carriers_of_each_sign_per_cm3": {"600 K": 8.9e+16, "900 K": 1.7e+18}, "fermi_level_above_the_conduction_band_bottom_eV": {"300 K": [-0.07, 0.0, 0.1, 0.41], "600 K": [-0.19, -0.07, 0.08, 0.4], "900 K": [-0.28, -0.16, 0.04, 0.38]}, "conductivity_mass_in_electron_masses": {"300 K": [0.32, 0.32, 0.34, 0.52], "600 K": [0.34, 0.34, 0.37, 0.54], "900 K": [0.38, 0.38, 0.4, 0.59]}, "seebeck_mass_in_electron_masses": {"300 K": [0.69, 0.69, 0.66, 0.76], "600 K": [0.69, 0.69, 0.69, 0.74], "900 K": [0.71, 0.71, 0.72, 0.75]}, "highest_power_factor_over_relaxation_time_1e10_W_per_m_K2_s": {"300 K": 7.3, "600 K": 19, "900 K": 32}, "doping_at_that_power_factor_per_cm3": {"300 K": 4e+19, "600 K": 1e+20, "900 K": 2e+20}, "seebeck_coefficient_at_that_power_factor_microvolt_per_K": {"300 K": -142, "600 K": -140, "900 K": -148}, "gap_of_these_bands_eV": 0.69}, "structure": {"cell": {"a": 4.29, "c": 20.887}, "sites": [["Nb", "3a", 0, 0, 0], ["Nb", "3a", 0, 0, 0.4899], ["Ru", "3a", 0, 0, 0.1223], ["Ru", "3a", 0, 0, 0.6185], ["Ru", "3a", 0, 0, 0.8713], ["Ge", "3a", 0, 0, 0.2527], ["Ge", "3a", 0, 0, 0.7411]], "relaxed_in": "r²SCAN", "starting_structure": "a calculated one from the Open Quantum Materials Database"}, "ground_state": {"method": "r²SCAN", "program": "dft", "energy_above_hull_meV_per_atom": 0, "magnetic_order": "none"}, "notes_on_the_results": {"notes": ["The bands are r²SCAN's, corrected by a fit to HSE06's own levels at 47 k-points. Near the edges the fit misses a point that is left out of it by about 6 meV, on average.", "The bands have a gap of 0.69 eV, against a gap of 0.25 eV in r²SCAN with spin–orbit coupling. HSE06 was made self-consistent on a thin k-mesh, which can widen a narrow gap by about 0.05 eV.", "Within 0.3 eV of their bottom, the conduction bands have minima at the zone-boundary point k = (0, 0.5, 1) (3 valleys). Here k is in the reciprocal axes of the conventional cell. Valleys with a barrier of under 15 meV between them count as one.", "The undoped crystal's own electrons and holes change the coefficient by 10 μV/K or more up to 10¹⁹ per cm³ at 900 K, and the second set's often at heavier doping and lower temperature too. Those values hang on the gap, and on giving electrons and holes the same relaxation time.", "The undoped values hang on the gap, and the coefficient above all on the assumption that electrons and holes have the same relaxation time. At 600 K they hold only for a perfect crystal, since a real one's defects can outnumber so few carriers. At 300 K the gap is too wide for the sums to give them."]}, "run_times": {"this_property": ["r²SCAN+SOC single point with band energies, 3 runs (7 atoms, 196 k-points): from 23 s (bands at 48 k-points) to 45 s (bands at 110 k-points) on 16 vCPUs (Intel Xeon), summing to 97 s.", "r²SCAN+SOC single point with band energies, 3 runs (7 atoms, 196 k-points): from 33 s (bands at 5 k-points) to 49 s (bands at 16 k-points) on 4 vCPUs (Intel Xeon), summing to 2.1 min.", "Gaussian-process model of a hybrid's correction to the bands, 3 runs: 1 to 2 s each on 4 vCPUs (AMD EPYC), summing to 5 s.", "HSE06+SOC single point with band energies, 2 runs (7 atoms, 32 k-points, light settings): 2.2 min (bands at 22 k-points) and 2.6 min (bands at 17 k-points) on 16 vCPUs (Intel Xeon).", "BoltzTraP2, band interpolation and Boltzmann transport (7 atoms, 14 bands, 230 irreducible k-points): 6 s on 4 vCPUs (AMD EPYC).", "BoltzTraP2, band interpolation and search for valleys (7 atoms, 14 bands, 230 irreducible k-points): 3 s on 4 vCPUs (AMD EPYC).", "Together these used 1.9 vCPU-hours."]}}